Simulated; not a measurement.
{"formula": "Ca2SnO4", "space_group": "P4_2/ncm", "property": "relaxed structure and formation energy", "method": {"name": "r²SCAN", "program": "dft", "known_error": "On oxides and halides in our tests, it missed measured formation enthalpies by 0.07 eV per atom and volumes by 1% on average. Its competing phases and elements may have used any of our builds. Put on one zero, their energies agreed within 0.13 meV per atom in nine of ten, but about one magnetic run in fifty ended in another state."}, "notes": ["A learned potential took the relaxation's first steps, and DFT finished it. No distortion of lower symmetry was looked for, except any that an order of spins or orbitals brings, so the crystal may be unstable against one.", "The values with spin–orbit coupling rest on a further run, with no atom moved. All the others leave it out.", "The hull is built from a list of measured and predicted phases of these elements, in the same method. Most of those were relaxed by a learned potential and then loosely by DFT, which in a few left the potential's cell as it was.", "A label such as O1 counts that element's sites, in the structure's order.", "The formation energy is relative to fcc Ca, grey Sn and O₂ molecules.", "The gap in r²SCAN is typically 20 to 30% too narrow, by our tests."], "values": {"formation_energy_eV_per_atom": -2.657, "energy_above_hull_meV_per_atom": 74, "cohesive_energy_eV_per_atom": 5.34, "band_gap_eV": 3.8, "gap_is_direct": false, "least_direct_gap_eV": 3.9, "density_g_per_cm3": 4.6, "volume_Å3_per_atom": 13.56, "magnetic_order": "none", "formation_energy_with_spin_orbit_eV_per_atom": -2.654, "band_gap_with_spin_orbit_eV": 3.8, "least_direct_gap_with_spin_orbit_eV": 3.9, "dimensions_of_bonding": 3, "is_polar": false, "nearest_neighbours_Å": {"Sn–O": 2.02, "Ca–O": 2.22}, "neighbours": {"Ca": "7 O at 2.22 to 2.91 Å [2 more O at 3.39 Å]", "Sn": "6 O (2 at 2.02, 2 at 2.04 and 2 at 2.09 Å) [SnO₆ octahedron]", "O1": "2 Sn at 2.02 Å (180° apart) and 4 Ca at 2.67 Å", "O2": "2 Sn at 2.09 Å (151° apart) and 4 Ca (2 at 2.53 and 2 at 2.91 Å)", "O3": "1 Sn at 2.04 Å and 3 Ca (1 at 2.22 and 2 at 2.37 Å)"}, "shortest_distances_of_other_pairs_Å": {"Ca–Sn": 3.23, "Ca–Ca": 3.49}, "lowest_mixture_of_other_formulas": [{"formula": "CaSnO3", "space_group": "Pnma", "share_of_atoms": 0.714, "formation_energy_eV_per_atom": -2.5, "structure_is_from": "the Materials Project"}, {"formula": "CaO", "space_group": "Fm-3m", "share_of_atoms": 0.286, "formation_energy_eV_per_atom": -3.219, "structure_is_from": "the Materials Project"}], "energy_above_that_mixture_meV_per_atom": 48}, "measured": ["Measured on Ca2SnO4 (Pbam): band gap 5.05 eV.", "Measured on Ca2SnO4 (Pbam): volume 13.02 Å³/atom (diffraction)."], "structure": {"origin_choice": 2, "cell": {"a": 5.722, "c": 11.599}, "sites": [["Ca", "8i", 0.0247, 0.0247, 0.1494], ["Sn", "4c", 0, 0, 0.5], ["O", "4a", 0.75, 0.25, 0], ["O", "4e", 0.25, 0.25, 0.4542], ["O", "8i", 0.0641, 0.0641, 0.6698]], "relaxed_in": "r²SCAN", "before_relaxation": {"source": "a guess, made by putting other elements into another crystal's structure, and relaxing or resizing it with learned potentials", "space_group": "P4_2/ncm", "origin_choice": 2, "cell": {"a": 5.707, "c": 11.674}, "sites": [["Ca", "8i", 0.0228, 0.0228, 0.1503], ["Sn", "4c", 0, 0, 0.5], ["O", "4a", 0.75, 0.25, 0], ["O", "4e", 0.25, 0.25, 0.4528], ["O", "8i", 0.0638, 0.0638, 0.6692]]}}, "notes_on_the_results": {"notes": ["Through its 7 O, Ca shares faces with 2 Ca and 2 Sn, edges with 2 Sn, and corners with 11 Ca and 1 Sn. Through its 6 O, Sn shares faces with 4 Ca, edges with 4 Ca, and corners with 2 Ca and 4 Sn (Sn–O–Sn 151 to 180°).", "The crystal lies 74 meV per atom above another structure of this formula, a measured one (COD 1529022) in space group Pbam. That structure has a formation energy of −2.732 eV per atom and 13.0 Å³ per atom, and is listed with 14 atoms in its primitive cell. On its own mesh of k-points, that structure's gap is 3.5 eV in r²SCAN.", "The relaxed crystal is itself among the listed phases, one built by analogy with a form of Sr₂SnO₄.", "No moments survive from a start with parallel spins.", "The band gap is indirect, from a point near k = (0.35, 0.35, 0) to Γ. The least direct gap lies at Γ. Here k is in the reciprocal axes of the conventional cell."]}, "run_times": {"relaxation_and_ground_state": ["The learned potential PET-MAD, first guess at the structure, which DFT may not use (28 atoms): 13 s on 4 vCPUs (AMD EPYC).", "r²SCAN single point, 3 runs (28 atoms): from 11 s (16 k-points) to 22 s (32 k-points, spin-polarised) on 4 vCPUs (AMD EPYC), summing to 53 s.", "r²SCAN relaxation (28 atoms, 32 k-points, 5 steps): 12 s on 16 vCPUs (AMD EPYC).", "r²SCAN single point with band energies, 2 runs (28 atoms, 32 k-points): 9 s (bands at 17 k-points) and 13 s (bands at 42 k-points) on 16 vCPUs (AMD EPYC).", "r²SCAN single point with band energies (28 atoms, 32 k-points, bands at 14 k-points): 20 s on 4 vCPUs (AMD EPYC).", "r²SCAN+SOC single point with band energies, 2 runs (28 atoms, 16 k-points, bands at 12 k-points): 17 to 21 s each on 16 vCPUs (AMD EPYC).", "Together these used 25 vCPU-minutes."]}}